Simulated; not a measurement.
{"formula": "SrCu2(BO3)2", "space_group": "I-42m", "property": "refractive index and optical absorption", "method": {"name": "r²SCAN by independent particles, moved to HSE06's gap, without excitons, local fields, phonons or spin–orbit coupling", "program": "dft", "known_error": "We have no test on magnets, and in our tests on 54 other crystals with direct gaps over 1.2 eV, it missed the refractive index measured below the gap by 3% on average."}, "notes": ["The onsets share the error of HSE06's gap. In our tests on nine magnetic oxides of copper, HSE06's gap was always wider than the measured one, by 1.4 eV on average.", "The remaining notes are on the crystal's structure and ground state.", "A non-collinear magnetic order, of which none was calculated, may be lower.", "r²SCAN can choose the wrong magnetic order, or give one to a crystal that really has none."], "caution": "Some of these results are doubtful; see the notes after them.", "values": {"refractive_index_at_long_wavelengths": 1.73, "electronic_permittivity": 3.01, "refractive_index_at_589_nm": 1.77, "refractive_index_at_589_nm_by_polarisation": {"across c": 1.84, "along c": 1.61}, "birefringence_at_long_wavelengths": 0.201, "birefringence_at_589_nm": 0.23, "abbe_number": 30, "onset_of_direct_absorption_at_1_per_μm_eV": 3.88, "onset_above_band_gap_eV": 0.02, "onset_of_direct_absorption_at_10_per_μm_eV": 4.07, "direct_absorption_at_589_nm_per_μm": 0, "efficiency_of_an_ideal_solar_cell_0.5_μm_thick_by_direct_absorption_percent": 0.1}, "structure": {"cell": {"a": 8.999, "c": 6.68}, "sites": [["Sr", "4c", 0, 0.5, 0], ["Cu", "8i", 0.1148, 0.1148, 0.2232], ["B", "8i", 0.2042, 0.2042, 0.7582], ["O", "8i", 0.0982, 0.0982, 0.7872], ["O", "16j", 0.1462, 0.328, 0.2447]], "relaxed_in": "r²SCAN", "starting_structure": "a calculated one from the Materials Project"}, "ground_state": {"method": "r²SCAN", "program": "dft", "energy_above_hull_meV_per_atom": 35, "magnetic_order": "antiferromagnetic"}, "notes_on_the_results": {"notes": ["Every transition is moved up by 2.35 eV, which makes the least direct gap 3.86 eV, as in HSE06. That is also its band gap, to within 0.02 eV.", "The transition across r²SCAN's least direct gap is weak: its Kane energy 2|p|²/m is 0.01 eV, as a mean over polarisations (0.01 across c and 0.00 along c). The first transition at that point whose mean Kane energy is 1 eV or more lies 2.94 eV higher.", "Some polarisation reaches 1 per μm at 3.87 eV, and at 6.49 eV all of them do, a spread of 2.62 eV. By axis, it is first reached at 3.87 eV across c and 6.49 eV along c. In between, the strongest absorption falls back to 1.4 per μm, at 4.84 eV.", "Up to 11 eV, the mean ε₂, smoothed, has peaks of 1.6 at 4.3 eV, 2.8 at 6.5 eV and 2.7 at 10.0 eV.", "The shift exceeds the gap that it corrects, so the strength of the absorption near the edge is uncertain. Where that absorption is strong, the index is uncertain too, even at long wavelengths. In a magnet one shift for all transitions is crude, and those within an ion's own shell, which colour many such crystals, are missing. Local fields, which are strong in a molecule or a molecular ion, would lower the index most along its bonds, and can halve the birefringence.", "The order of its spins splits polarisations that the given structure makes alike, so the spread of the onsets is unsure, and the birefringence may owe something to that order.", "The remaining notes are on the crystal's structure and ground state.", "The crystal's relaxation began in space group I4cm with 22 atoms in the primitive cell, and didn't keep that symmetry.", "Without a U, the gap in r²SCAN of a compound with moments on an open d shell can be several times too narrow."]}, "run_times": {"this_property": ["HSE06 single point with band energies (44 atoms, 16 k-points, bands at 5 k-points, spin-polarised): 2.1 min on 32 vCPUs (AMD EPYC).", "r²SCAN single point with independent-particle optics, 2 runs (44 atoms, 96 k-points, spin-polarised): 1.9 min (1 k-point for the optics, 80 empty bands) and 66 min (141 empty bands) on 16 vCPUs (AMD EPYC).", "Together these used 19 vCPU-hours."]}}